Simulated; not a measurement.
{"formula": "Ce4Y2O11", "space_group": "P-4m2", "property": "effective masses", "method": {"name": "r²SCAN without spin–orbit coupling or phonons, as the bare bands' conductivity masses, averaged over each edge's carriers at 300 K", "program": "The DFT code and BoltzTraP2 26.3.1"}, "notes": ["A carrier's mass is the harmonic mean over directions.", "The distance to the next band is the least at one k-point, among the states within 0.1 eV of the edge.", "Values are capped at 50 mₑ. A heavier mass is only rough, and the interpolation's noise can make it far too light.", "The remaining notes are on the crystal's structure and ground state.", "The gap in r²SCAN is typically 20 to 30% too narrow, by our tests."], "caution": "Some of these results are doubtful; see the notes after them.", "values": {"electron_mass_mₑ": 14, "electron_masses_by_direction_mₑ": {"in the ab plane": 9.5, "along c": "over 50"}, "electron_density_of_states_mass_mₑ": 15, "effective_density_of_conduction_states_at_300_K_per_cm3": 1.5e+21, "conduction_bottom_at": "X", "distance_to_the_next_conduction_band_eV": 0.0, "hole_mass_mₑ": 2.5, "hole_masses_by_direction_mₑ": {"in the ab plane": 3.6, "along c": 1.5}, "hole_density_of_states_mass_mₑ": 6.4, "effective_density_of_valence_states_at_300_K_per_cm3": 4e+20, "valence_top_at": "X", "distance_to_the_next_valence_band_eV": 0.03}, "structure": {"cell": {"a": 3.836, "c": 16.219}, "sites": [["Ce", "2g", 0, 0.5, 0.0839], ["Ce", "2g", 0, 0.5, 0.7479], ["Y", "2g", 0, 0.5, 0.408], ["O", "1a", 0, 0, 0], ["O", "1b", 0.5, 0.5, 0], ["O", "1c", 0.5, 0.5, 0.5], ["O", "2e", 0, 0, 0.1723], ["O", "2e", 0, 0, 0.3481], ["O", "2f", 0.5, 0.5, 0.1639], ["O", "2f", 0.5, 0.5, 0.3269]], "relaxed_in": "r²SCAN", "starting_structure": "a calculated one from the Materials Project"}, "ground_state": {"method": "r²SCAN", "program": "dft", "energy_above_hull_meV_per_atom": 63, "magnetic_order": "none"}, "notes_on_the_results": {"notes": ["Electrons, whose edge lies at X: 9.51 mₑ in the ab plane and 11000 along c, with a harmonic mean of 14.3. Their density-of-states mass, with all bands and valleys, is 15.1 mₑ. At the edge's own wavevector, the next band lies 0.07 eV higher. Among the states within 0.1 eV of the edge, that vertical distance falls to zero.", "The conduction band may be cerium's 4f, which r²SCAN misplaces."], "on_the_method": {"known_error": "We have no test on bands as narrow as its electrons', whose masses depend strongly on the functional, and whose real carriers often hop as small polarons."}}, "run_times": {"this_property": ["r²SCAN single point with band energies, 3 runs (17 atoms, 36 k-points): from 14 s (bands at 1 k-point) to 31 s (bands at 40 k-points) on 4 vCPUs (Intel Xeon), summing to 69 s.", "r²SCAN single point with band energies, 4 runs (17 atoms, 36 k-points): from 25 s (bands at 253 k-points) to 63 s (bands at 320 k-points) on 16 vCPUs (Intel Xeon), summing to 3.2 min.", "BoltzTraP2, band interpolation and Boltzmann transport (17 atoms, 25 bands, 471 irreducible k-points): 23 s on 4 vCPUs (AMD EPYC).", "Together these used 57 vCPU-minutes."]}}